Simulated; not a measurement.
{"formula": "Cs2KMnF6", "space_group": "I4/mmm", "property": "relaxed structure and ground state", "method": {"name": "r²SCAN+rVV10", "program": "dft", "in_general": "The crystal is relaxed with density functional theory in a plane-wave PAW code, using r²SCAN+rVV10, with spin. That is r²SCAN, a meta-GGA functional, with the nonlocal rVV10 term for dispersion forces. DFT starts from a learned potential's guess (PET-MAD or PET-OMat) where that lies near the starting structure, and from the starting structure too where the guess goes far. A few collinear magnetic orders are tried wherever a moment survives, and the relaxation keeps the starting symmetry unless such an order lowers it. All this is at 0 K, for perfectly ordered crystals, without zero-point energy, spin–orbit coupling or a Hubbard U."}, "caution": "Some of these results are doubtful; see the notes after them.", "values": {"volume_Å3_per_atom": 17.99, "density_g_per_cm3": 4.37, "formation_energy_eV_per_atom": -3.092, "cohesive_energy_eV_per_atom": 4.22, "band_gap_eV": 1.17, "least_direct_gap_eV": 1.19, "magnetic_order": "ferromagnetic", "net_spin_moment_μB_per_formula_unit": 4.0, "largest_atomic_spin_moment_μB": 3.25}, "structure": {"cell": {"a": 6.235, "c": 9.252}, "sites": [["Cs", "4d", 0, 0.5, 0.25], ["K", "2a", 0, 0, 0], ["Mn", "2b", 0, 0, 0.5], ["F", "4e", 0, 0, 0.2736], ["F", "8h", 0.2884, 0.2884, 0]], "relaxed_in": "r²SCAN+rVV10", "starting_structure": "a calculated one from the Materials Project", "before_relaxation": {"space_group": "Fm-3m", "cell": {"a": 9.218}, "sites": [["Cs", "8c", 0.25, 0.25, 0.25], ["K", "4a", 0, 0, 0], ["Mn", "4b", 0.5, 0.5, 0.5], ["F", "24e", 0.2842, 0, 0]]}}, "notes_on_the_results": {"notes": ["Relaxed Cs₂KMnF₆: space group I4/mmm, 10 atoms in the primitive cell, 17.99 Å³ per atom, 4.37 g/cm³", "The crystal began in space group Fm-3m with 10 atoms in the primitive cell, and lost some of that symmetry.", "Neighbours: Cs has 12 F (4 at 3.13 and 8 at 3.21 Å) [CsF₁₂ cuboctahedron]. K has 6 F (2 at 2.53 and 4 at 2.54 Å) [KF₆ octahedron]. Mn has 6 F (4 at 1.87 and 2 at 2.10 Å) [MnF₆ octahedron, uneven bonds]. F1 has 1 Mn at 2.10 Å, 1 K at 2.53 Å and 4 Cs at 3.13 Å. F2 has 1 Mn at 1.87 Å, 1 K at 2.54 Å and 4 Cs at 3.21 Å. The shortest Cs–K distance is 3.88 Å and Cs–Mn 3.88 Å.", "Formation energy: −3.092 eV per atom, from bcc Cs (space group Im-3m), bcc K (space group Im-3m), antiferromagnetic δ-Mn (space group Im-3m, lower in r²SCAN+rVV10 than its usual form) and F₂ molecules.", "Magnetism: undecided, since the lowest states are too close to rank with confidence. One has opposed spins and no net moment, and the results here are for another, which is ferromagnetic, with a net moment of 4.00 μB per formula unit (μ₀M = 0.259 T). The moments within atomic spheres, whose radii are about 0.4 of each atom's shortest bond and so grow with it, are Mn 3.25, F1 0.07 μB.", "This is the lowest state found from seven collinear starts. On the structure to which parallel spins first relaxed, rougher runs with fewer k-points give the states these energies in meV per Mn, by the share of Mn–Mn pairs that are opposed: 2/3 at 6.33 Å, −35; parallel, 0; half at 6.33 Å, +16.7. With each relaxed and with the full k-points, the best other state lies within 0.1 meV per Mn of it. In the list, the states at 0 and +16.7 are metals.", "Parallel spins gain 287 meV per Mn on leaving the crystal's symmetry, under which the electrons share a degenerate level's orbitals equally. That comes from filling some of those orbitals rather than others, together with the distortion, and mostly from the filling if the atoms hardly move.", "The list is from before parallel spins gained 287 meV per Mn, so its differences hold much of that gain, and aren't couplings of the spins.", "Band gap (r²SCAN+rVV10): 1.17 eV, indirect, from the zone-boundary point k = (0.5, 0, 0.5) to the zone-boundary point k = (0.5, 0.5, 0). Both edges belong to the majority spin. The least direct gap within one spin is 1.19 eV, at the zone-boundary point k = (0.5, 0.5, 0.5). Here k is in the reciprocal axes of the conventional cell."]}, "run_times": {"this_calculation": ["The learned potential PET-OMat, first guess at the structure, which DFT may not use (10 atoms): 10 s on 4 vCPUs (Intel Xeon).", "r²SCAN+rVV10 single point, 11 runs (10 atoms, spin-polarised): from 4 s (128 k-points, light settings) to 14 s (192 k-points) on 4 vCPUs, summing to 85 s.", "r²SCAN+rVV10 single point, 5 runs (20 atoms, spin-polarised): from 6 s (64 k-points, light settings) to 16 s (100 k-points) on 16 vCPUs, summing to 43 s.", "r²SCAN+rVV10 relaxation, 3 runs (spin-polarised): from 7 s (10 atoms, 6×6×6 k-mesh, 5 steps) to 24 s (20 atoms, 64 k-points, 9 steps) on 16 vCPUs, summing to 40 s.", "r²SCAN+rVV10 single point with band energies, 2 runs (10 atoms, 200 k-points, spin-polarised): 6 s (bands at 40 k-points) and 13 s (bands at 61 k-points) on 16 vCPUs.", "Together these used 34 vCPU-minutes."]}}